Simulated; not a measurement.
{"formula": "GaSe", "space_group": "R3m", "property": "effective masses", "method": {"name": "r²SCAN+rVV10 without spin–orbit coupling or phonons, as the bare bands' conductivity masses, averaged over each edge's carriers at 300 K", "program": "The DFT code and BoltzTraP2 26.3.1", "known_error": "In our tests against HSE06 with spin–orbit coupling, r²SCAN's mean masses were 8% off for the electrons of 12 semiconductors and 13% off for the holes of nine, which were mostly too light."}, "notes": ["A carrier's mass is the harmonic mean over directions.", "The distance to the next band is the least at one k-point, among the states within 0.1 eV of the edge.", "Coordinates of k are in the reciprocal axes of the conventional cell.", "The remaining notes are on the crystal's structure and ground state.", "The gap in r²SCAN+rVV10 is typically 20 to 30% too narrow, by our tests."], "structure": {"cell": {"a": 3.755, "c": 24.095}, "sites": [["Ga", "3a", 0, 0, 0], ["Ga", "3a", 0, 0, 0.1009], ["Se", "3a", 0, 0, 0.2853], ["Se", "3a", 0, 0, 0.4823]], "relaxed_in": "r²SCAN+rVV10", "starting_structure": "a calculated one from the Materials Project"}, "values": {"electron_mass_mₑ": 0.26, "electron_masses_by_direction_mₑ": {"in the ab plane": 0.24, "along c": 0.28}, "electron_density_of_states_mass_mₑ": 0.33, "effective_density_of_conduction_states_at_300_K_per_cm3": 4.9e+18, "conduction_bottom_at": "zone-boundary point k = (0, 0, 1.5)", "distance_to_the_next_conduction_band_eV": 0.56, "hole_mass_mₑ": 0.37, "hole_masses_by_direction_mₑ": {"in the ab plane": 1.6, "along c": 0.15}, "hole_density_of_states_mass_mₑ": 0.72, "effective_density_of_valence_states_at_300_K_per_cm3": 1.5e+19, "valence_top_at": "zone-boundary point k = (0, 0, 1.5)", "distance_to_the_next_valence_band_eV": 1.21}, "measured": ["Measured on GaSe (phase not stated): electron mass 1.6 m_e (along c, indirect-gap conduction band minimum).", "Measured on GaSe (phase not stated): electron mass 0.17 m_e (in the basal plane, direct-gap conduction band minimum).", "Measured on GaSe (hexagonal, P63/mmc): electron mass 1.6 m_e (along c).", "Measured on GaSe (phase not stated): electron mass 0.5 m_e (in the basal plane, indirect-gap conduction band minimum).", "Measured on GaSe (phase not stated): electron mass 1.6 m_e (along c).", "Measured on GaSe (phase not stated): electron mass 0.5 m_e (in the basal plane).", "Measured on GaSe (phase not stated): hole mass 0.5 m_e (density-of-states, approximate value, p-type, Hall constant).", "Measured on GaSe (epsilon (AB stacking), P-6m2): hole mass 1.1 m_e (in the basal plane, 85 K, ARPES).", "Measured on GaSe (phase not stated): hole mass 0.2 m_e (along c).", "Measured on GaSe (phase not stated): hole mass 0.07 m_e (single crystal, along c, 77 K, near valence band edge, from WKB analysis of decay constant in the gap, tunnelling J-V analysis).", "Measured on GaSe (phase not stated): hole mass 0.8 m_e (in the basal plane)."], "ground_state": {"method": "r²SCAN+rVV10", "program": "dft", "energy_above_hull_meV_per_atom": 0, "magnetic_order": "none"}, "run_times": {"this_property": ["r²SCAN+rVV10 single point with band energies, 6 runs (4 atoms, 100 k-points): from 11 s (bands at 66 k-points) to 34 s (bands at 320 k-points) on 4 vCPUs, summing to 2.5 min.", "BoltzTraP2, band interpolation and Boltzmann transport (4 atoms, 3 bands, 688 irreducible k-points): 48 s on 4 vCPUs (AMD EPYC).", "Together these used 13 vCPU-minutes."]}}